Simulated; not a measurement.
{"formula": "CdBeS2", "space_group": "Pna2_1", "property": "point defect", "of": {"defect": "N on S's site", "site": ["S", "4a", 0.0502, 0.596, 0.6592]}, "method": {"name": "HSE06 supercell at one k-point, with the atoms held where r²SCAN left them after a search in PBEsol, and corrected for its size", "program": "VASP 6.6.1, with our DFT code for the band gap and the permittivities, and pydefect 0.10.1 for the correction", "known_error": "Only two deep acceptors' levels were checked, which were 0.06 and 0.13 eV deeper than measured; it binds localised holes less deeply than our study in r²SCAN, by up to 2 eV in the widest gaps."}, "notes": ["Charges from +1 to −1 were calculated, in a supercell of 64 atoms whose images lie 11.8 Å apart. There, at one mean-value k-point, away from Γ, VASP relaxed eleven defect structures with PBEsol, and then, with r²SCAN, the best at each charge that the defect held. A relaxation stops, often at its first step in the second functional, once it is predicted to gain under 4 meV more in the first or 8 meV in the second, and that gain is counted. One that runs out of steps may have up to 50 meV left. The size correction (after Kumagai and Oba) uses a static permittivity of 8.5 to 9.1 by axis. Of two sites it is on the one that is lowest at a charge of −1, by 0.05 eV in PBEsol. Its other charges were started only there, and on another site its levels may differ.", "Only the nearest neighbours are listed, so longer bonds may be left out.", "The remaining notes are on the crystal's structure and ground state.", "The gap in r²SCAN is typically 20 to 30% too narrow, by our tests."], "caution": "Some of these results are doubtful; see the notes after them.", "structure": {"cell": {"a": 6.443, "b": 7.657, "c": 6.196}, "sites": [["Cd", "4a", 0.0892, 0.1223, 0], ["Be", "4a", 0.0707, 0.6257, 0.0008], ["S", "4a", 0.0502, 0.596, 0.6592], ["S", "4a", 0.1111, 0.1543, 0.5927]], "relaxed_in": "r²SCAN", "starting_structure": "a calculated one from the Alexandria database"}, "values": {"host_band_gap_eV": 3.6, "stable_charges": [1, -1], "transition_levels": [{"charges": "+1/-1", "above_valence_band_eV": 0.74, "below_conduction_band_eV": 2.85}]}, "ground_state": {"method": "r²SCAN", "program": "our DFT code", "energy_above_hull_meV_per_atom": 31, "magnetic_order": "none"}, "notes_on_the_results": {"notes": ["VASP then ran HSE06 on four of the defect's structures and on the perfect cell, with the atoms held. Those are the states that were stable in r²SCAN or might become so, and the hybrid hasn't tested any other charge. The valence-band top is the perfect cell's highest level, moved by r²SCAN's step from its k-point to the true top, and the gap of 3.6 eV is HSE06's by our DFT code.", "As the Fermi level rises through the gap, the defect's charge goes from +1 to −1. (+1/−1) lies 0.74 eV above the valence-band top and 2.85 eV below the conduction-band bottom. It takes more than one electron at once (negative U), and there the charge 0 lies 0.15 eV higher.", "Counting from the valence-band top, the study from r²SCAN's energies, in the same gap, has (+1/0) at 0.55 eV; (0/−1) at 0.70 eV. That study's energy at a charge of 0 isn't plain r²SCAN's, whose self-interaction tends to spread a carrier. The trapped hole's energy is taken from its orbital, as calculated in the same structure without that carrier.", "At a charge of −1, it has 2 Be at 1.64 Å and 2 Cd at 2.23 Å, where S had 2 Be at 2.12 Å and 2 Cd at 2.53 Å. At a charge of +1, it has 2 Be at 1.67 to 1.73 Å, 1 S at 1.82 Å and 1 Cd at 2.30 Å, where S had 2 Be at 2.12 Å and 2 Cd at 2.53 Å (of which 1 Cd is now 4.00 Å away), and lies 1.0 Å off the site, and one S atom has moved 0.8 Å towards the defect's site.", "With self-interaction taken out, the study in r²SCAN traps a hole 0.70 eV from the valence-band top, at a charge of 0. Methods can differ by half an eV or more on such a carrier, even on one structure.", "HSE06 often makes so wide a gap too narrow, by a few tenths of an eV or, in the widest, by over 2 eV, so levels may lie further from one edge or both than is given, and one just inside the true gap may be missed."]}, "run_times": {"this_property": ["Our DFT code, r²SCAN single point (16 atoms, 36 k-points): 12 s on 4 vCPUs (AMD EPYC).", "Our DFT code, HSE06 single point (16 atoms, 3×3×3 k-mesh): 41 s on 16 vCPUs (AMD EPYC).", "Our DFT code, r²SCAN single point with band energies (16 atoms, 64 k-points, bands at 4 k-points): 17 s on 4 vCPUs (AMD EPYC).", "Our DFT code, r²SCAN DFPT Γ-point phonons, permittivity and Born charges with their ground state (16 atoms, 36 k-points, further k-points of its own for the field's response): 2.8 min on 4 vCPUs (Intel Xeon 6975P-C).", "pydefect, finite-size charge corrections, 19 runs: 2 to 3 s each on 4 vCPUs, summing to 47 s.", "Its runs, timed or not, include those on the perfect crystal, and the semilocal search for the defect's structures."]}}